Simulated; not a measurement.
{"formula": "Ba6Sb2N", "space_group": "Cmce", "property": "electric field gradients and quadrupole couplings", "method": {"name": "r²SCAN+rVV10", "program": "dft", "known_error": "In our tests on 74 crystals, none a known magnet or with a U, 83 quadrupole couplings lay typically 10% from the measured ones, but small ones can be far off, and in four salts with nearly degenerate d orbitals Fe's Mössbauer splittings were mostly 1.6 to 3 times too large."}, "notes": ["The gradients are for atoms at rest. Vzz is the tensor's principal value of largest size. A coupling is the size of eQVzz/h, for the isotope's tabulated quadrupole moment Q (Stone, IAEA, INDC(NDS)-0833, 2021). A site's number counts its element's sites in the structure's order.", "Spin–orbit coupling is left out, which can move the gradients at and beside Sb. In our tests it moved some heavy elements' by next to nothing, and Bi's in Bi₂Se₃ by over half.", "The gradients are those of the magnetic state, whose order, uneven filling of the orbitals or slight distortion can give a site a gradient or an asymmetry that the structure's symmetry forbids. Where it makes a site's atoms differ, the largest is given. An NQR line leaves out the hyperfine field of that order, which would split it."], "caution": "Some of these results are doubtful; see the notes after them.", "structure": {"cell": {"a": 11.063, "b": 13.648, "c": 9.682}, "sites": [["Ba", "8f", 0, 0.0745, 0.2839], ["Ba", "16g", 0.1661, 0.1341, 0.9337], ["Sb", "8f", 0, 0.1835, 0.624], ["N", "4a", 0, 0, 0]], "relaxed_in": "r²SCAN+rVV10", "starting_structure": "a calculated one from the Alexandria database"}, "values": {"sites": {"Ba1": {"Vzz_1e21_V_per_m2": 11.8, "asymmetry": 0.69, "isotope": "137Ba", "quadrupole_coupling_size_MHz": 67.6, "highest_NQR_line_MHz": 36.4}, "Ba2": {"Vzz_1e21_V_per_m2": -10.5, "asymmetry": 0.16, "isotope": "137Ba", "quadrupole_coupling_size_MHz": 59.8, "highest_NQR_line_MHz": 30.1}, "Sb": {"Vzz_1e21_V_per_m2": 6.17, "asymmetry": 0.63, "Vzz_axis": "along a", "isotope": "121Sb", "quadrupole_coupling_size_MHz": 81.0, "highest_NQR_line_MHz": 22.8}, "N": {"Vzz_1e21_V_per_m2": 1.77, "asymmetry": 0.99, "isotope": "14N", "quadrupole_coupling_size_MHz": 0.876, "highest_NQR_line_MHz": 0.874}}}, "ground_state": {"method": "r²SCAN+rVV10", "program": "dft", "energy_above_hull_meV_per_atom": 33, "magnetic_order": "ferromagnetic", "kind_of_order_is_decided_in_this_method": false}, "notes_on_the_results": {"notes": ["By Löwdin's projections, Sb's p orbital along the axis of Vzz holds 1.31 electrons, and the two across it 1.33 each on average. These counts move charge from anions to cations, so they compare only between sites with like neighbours, and to about 0.03 electron. In our tests an imbalance of under 0.2 electron followed the gradient poorly.", "At Ba1, Ba2 and N, a coarser mesh of k-points may change the gradient by up to a quarter, or by 0.04 × 10²¹ V/m² where it is small.", "Where the asymmetry is near 1, Vzz's sign and axis say little.", "The remaining notes are on the crystal's structure and ground state.", "The crystal's relaxation moved far from the starting structure.", "The crystal's relaxation began in space group P2_1/c with 18 atoms in the primitive cell, and ended within 0.03 Å of the higher symmetry of space group Cmce.", "The magnetic order is undecided, since a rougher run with opposed spins, which are slight within the atomic spheres, ended near or below parallel spins and wasn't followed up. DFT often gives a metal weak moments that the real one lacks, so this one's may not be real."]}, "run_times": {"this_property": ["r²SCAN+rVV10 single point with electric field gradients (18 atoms, 288 k-points, spin-polarised): 29 min on 32 vCPUs (Intel Xeon).", "r²SCAN+rVV10 single point with electric field gradients (18 atoms, 126 k-points, spin-polarised): 16 min on 16 vCPUs (Intel Xeon).", "r²SCAN+rVV10 single point (18 atoms, 126 k-points, spin-polarised): 21 min on 16 vCPUs (Intel Xeon).", "Together these used 25 vCPU-hours."]}}